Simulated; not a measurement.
{"formula": "CaMgPt", "space_group": "Pnma", "property": "Raman spectrum", "method": {"name": "harmonic modes at Γ, from force constants by perturbation theory in r²SCAN", "program": "The DFT code, with our own scripts for the modes and their symmetries", "known_error": "In our tests on 8 metals, half of 23 measured Raman lines were met within 2.1%, but three were 13 to 15% off."}, "notes": ["The lines' areas aren't calculated.", "The k-points can move a metal's low modes far: in our tests a denser mesh raised one by half in one metal, and made a large imaginary one real in another.", "The values leave out spin–orbit coupling."], "caution": "Some of these results are doubtful; see the notes after them.", "values": {"lines_allowed_by_symmetry": 18, "strongest_line_cm-1": null, "strongest_line_percent_of_area": null, "strongest_line_efficiency_1e-9_per_cm_per_sr": null, "total_efficiency_1e-9_per_cm_per_sr": null, "lines": [{"frequency_cm-1": 61, "symmetry": "Ag", "kinetic_energy_and_motion": "Pt 96%"}, {"frequency_cm-1": 73, "symmetry": "B3g", "kinetic_energy_and_motion": "Pt 98%"}, {"frequency_cm-1": 77, "symmetry": "Ag", "kinetic_energy_and_motion": "Pt 91%"}, {"frequency_cm-1": 78, "symmetry": "B1g", "kinetic_energy_and_motion": "Pt 99%"}, {"frequency_cm-1": 86, "symmetry": "B2g", "kinetic_energy_and_motion": "Pt 99%"}, {"frequency_cm-1": 95, "symmetry": "B2g", "kinetic_energy_and_motion": "Pt 100%"}, {"frequency_cm-1": 146, "symmetry": "Ag", "kinetic_energy_and_motion": "Ca 86%"}, {"frequency_cm-1": 155, "symmetry": "B1g", "kinetic_energy_and_motion": "Ca 91%"}, {"frequency_cm-1": 162, "symmetry": "B2g", "kinetic_energy_and_motion": "Ca 81%, Mg 18%"}, {"frequency_cm-1": 178, "symmetry": "B3g", "kinetic_energy_and_motion": "Ca 100%"}, {"frequency_cm-1": 179, "symmetry": "Ag", "kinetic_energy_and_motion": "Ca 88%"}, {"frequency_cm-1": 205, "symmetry": "B2g", "kinetic_energy_and_motion": "Ca 98%"}, {"frequency_cm-1": 239, "symmetry": "Ag", "kinetic_energy_and_motion": "Mg 97%"}, {"frequency_cm-1": 246, "symmetry": "B2g", "kinetic_energy_and_motion": "Mg 97%"}, {"frequency_cm-1": 260, "symmetry": "B1g", "kinetic_energy_and_motion": "Mg 91%"}, {"frequency_cm-1": 261, "symmetry": "B3g", "kinetic_energy_and_motion": "Mg 98%"}, {"frequency_cm-1": 266, "symmetry": "Ag", "kinetic_energy_and_motion": "Mg 83%, Ca 17%"}, {"frequency_cm-1": 268, "symmetry": "B2g", "kinetic_energy_and_motion": "Mg 83%, Ca 17%"}], "optical_modes_by_where_symmetry_allows_them": {"Raman": "6Ag + 3B1g + 6B2g + 3B3g", "infrared": "5B1u + 2B2u + 5B3u", "neither Raman nor infrared": "3Au"}}, "structure": {"cell": {"a": 7.278, "b": 4.26, "c": 8.371}, "sites": [["Ca", "4c", 0.0303, 0.25, 0.175], ["Mg", "4c", 0.1393, 0.25, 0.5629], ["Pt", "4c", 0.2709, 0.25, 0.8761]], "relaxed_in": "r²SCAN", "starting_structure": "a calculated one from the Materials Cloud three-dimensional crystals database, as copied in the data set Massive Atomic Diversity"}, "ground_state": {"method": "r²SCAN", "program": "dft", "energy_above_hull_meV_per_atom": 0, "magnetic_order": "none"}, "notes_on_the_results": {"notes": ["In r²SCAN the crystal has no gap, so any laser would be in resonance.", "A separate calculation of its harmonic spectrum, by frozen waves, found no imaginary mode at its own wavevectors."]}, "run_times": {"this_property": ["r²SCAN DFPT Γ-point phonons with their ground state (12 atoms, 360 k-points): 31 min on 16 vCPUs (Intel Xeon)."]}}